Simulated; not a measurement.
{"material": "amorphous SiO₂/largely crystalline HfO₂ with an oxide layer of 75% Li and 25% Eu", "family": "dipole layers between amorphous silica and largely crystalline hafnia", "design": {"dopant": "Li", "codopant": "Eu", "share": 25}, "added_cations_1e14_per_cm2": {"Eu": 1.81, "Li": 5.44}, "method": "Learned potentials made this structure. NEP89 quenched the two films, and PET-MAD relaxed them, and then, with every mass set to 25 u, melted the middle of the stack at 5000 K, held it at 3200 K for 4.5 ps, cooled it to 1400 K in 9 ps and then to 100 K, and relaxed it. r²SCAN in VASP at 420 eV (PAW, Γ point, dipole correction) then relaxed it for up to 12 steps, towards 0.12 eV/Å. Atoms tagged 0 stayed where the potentials put them, and those tagged 2 moved as one body. A threshold shift is the vacuum step of a blank, which is the same stack with a layer of HfO₂, less this stack's. The learned potential is poor for open 4f shells, so it melted Y in place of Eu, and only the DFT relaxation tells the two apart. There Eu is trivalent, with its 4f electrons held in the core, so their levels are left out of the gap. Our DFT code has no PAW file of Eu, Gd or Yb with 4f in the core, so VASP calculated these cells. The undoped ones are our DFT code's.", "check_against_measurements": "This method missed its check: for six elements, differences between mean shifts were 0.32 V off, where 0.25 was allowed and predicting no change gives 0.44. That supports a large change's direction, and not its size. The other quantities are unchecked. No measured shift was compared for Eu. No measured shift was compared for Li.", "limits": "There is no silicon channel, gate metal or fixed charge, and the layer was put at the interface by hand. The potentials have no explicit long-range electrostatics. PET-MAD's energies favour large dipoles more than r²SCAN's do, so it probably exaggerates differences between layers. The slab's free faces can set its gap. The melt's height is fixed by an assumed volume for each oxide, which the added thickness mostly repeats.", "note": "This is one small glass. Its step scatters from glass to glass by 0.6 to 1.2 V, depending on the layer, so only the mean of many is a prediction. A state's shares are of its weight inside VASP's PAW spheres, and another division would give other shares.", "zero_of_the_shifts": "The blank only adds HfO₂ to HfO₂, which should shift nothing, yet its vacuum step lies 0.26 ± 0.05 V from that of the stack with no layer, for an unknown cause. So the zero of these shifts is unsure by about that much, and those from the blank were mostly more negative than the measured ones.", "threshold_shift_of_all_cells_V": {"mean": -0.708, "standard_error": 0.075, "cells": 128, "mean_from_the_stack_with_no_layer": -0.443}, "r2SCAN": {"vacuum_step_hafnia_less_silica_eV": -1.906, "slab_gap_eV": 2.828, "highest_filled_state_shares": {"Si": 0.01, "O": 0.98, "Hf": 0.0, "Li": 0.01, "Eu": 0.0}, "lowest_empty_state_shares": {"Si": 0.0, "O": 0.14, "Hf": 0.86, "Li": 0.0, "Eu": 0.0}, "threshold_shift_V": -0.007, "largest_force_left_eV_per_angstrom": 0.056, "dopants": {"Eu": {"effective_coordination_number": 5.53, "oxygen_bond_angstrom": 2.339, "share_of_its_oxygens_on_Si": 0.64, "share_of_its_oxygens_on_Hf": 0.64}, "Li": {"effective_coordination_number": 2.67, "oxygen_bond_angstrom": 1.929, "share_of_its_oxygens_on_Si": 0.6, "share_of_its_oxygens_on_Hf": 0.47}}, "Si_O_Si_bridges": 41, "oxygens_on_one_Si": 14, "O_O_bonds": 0}, "structure_from_the_learned_potentials": {"cell_angstrom": [10.5, 10.5, 28.0], "elements": "Si Si O O O O Si Si O Si Si Si O O Si O O O O O Si Si Si O Si Si O O Si Si O Si O O O O O Si Si O O O O O O O O O O O Si O Si O O O Si O O O Si O O O O O O O O Si Si O O O O O O O O Hf Hf O Hf Hf O O Hf O O Hf Hf O O O Hf O O O O O O O Hf O O Hf Hf Hf Hf O O Hf Hf O O O Hf Hf O O O O O O Hf O O Hf Hf O O O O Hf O O Hf O O O Hf O Hf O Li Eu O Li O Li O Eu Li O O O Li Li", "tags": "01010001011101111101010101100000111011110001101110110101101000011001101012222211222222211221121212121111111222211221222111212212121221111122111111111111111111", "positions_angstrom": [[0.085, 1.847, 6.336], [0.985, 8.089, 9.376], [5.733, 1.923, 8.999], [4.082, 4.454, 12.279], [9.48, 2.924, 5.705], [9.494, 8.159, 6.276], [8.336, 3.964, 6.332], [0.896, 10.077, 11.925], [6.788, 7.422, 6.046], [5.001, 1.416, 14.296], [6.776, 1.817, 10.249], [3.382, 9.57, 13.854], [6.843, 3.628, 5.757], [3.455, 6.815, 11.439], [4.978, 7.066, 10.928], [6.095, 2.382, 13.736], [6.047, 7.616, 11.968], [9.933, 9.75, 12.596], [8.656, 5.58, 6.228], [1.792, 3.086, 13.718], [0.212, 9.227, 6.627], [0.529, 2.264, 13.219], [4.4, 2.756, 8.604], [1.604, 4.928, 11.122], [8.275, 7.118, 6.708], [0.069, 5.284, 10.652], [1.104, 9.18, 10.608], [4.267, 8.167, 5.265], [3.259, 9.254, 6.015], [3.869, 7.798, 8.383], [1.657, 8.867, 5.904], [5.261, 3.991, 6.018], [0.196, 1.102, 14.357], [5.543, 5.59, 10.405], [2.002, 9.448, 12.955], [4.216, 2.88, 5.393], [4.118, 8.145, 13.886], [7.15, 10.065, 15.209], [5.033, 4.125, 10.964], [3.917, 3.444, 9.976], [1.594, 2.156, 5.787], [10.28, 0.24, 6.14], [2.362, 7.375, 8.811], [4.844, 8.045, 9.655], [4.088, 0.449, 13.333], [8.092, 7.309, 8.328], [6.73, 0.648, 11.3], [0.886, 1.247, 11.919], [8.349, 1.836, 9.714], [3.715, 9.208, 7.586], [9.232, 4.896, 13.491], [0.358, 7.532, 16.87], [5.203, 6.975, 5.944], [7.654, 5.172, 13.753], [8.313, 3.641, 7.912], [8.194, 0.422, 14.244], [9.708, 10.308, 14.106], [0.012, 2.103, 7.938], [0.142, 6.755, 9.882], [4.516, 6.73, 7.384], [3.172, 1.799, 6.064], [5.078, 5.465, 5.318], [3.427, 1.845, 7.675], [2.288, 5.788, 13.576], [9.992, 3.993, 9.805], [3.462, 0.288, 5.508], [4.916, 3.97, 7.63], [7.726, 10.24, 16.739], [6.381, 3.244, 11.056], [9.313, 2.744, 8.806], [2.77, 5.496, 12.072], [0.502, 9.185, 8.246], [4.024, 2.331, 15.252], [4.324, 4.052, 20.922], [1.847, 2.296, 22.68], [4.656, 5.801, 22.734], [9.906, 2.294, 22.735], [1.848, 5.799, 22.681], [2.972, 9.267, 19.11], [9.448, 5.815, 16.868], [3.214, 9.298, 21.207], [7.096, 9.3, 22.679], [5.801, 7.547, 22.309], [0.55, 4.044, 22.31], [4.324, 0.549, 20.923], [1.796, 7.549, 20.722], [0.549, 7.545, 22.308], [2.771, 9.613, 15.365], [5.425, 7.676, 16.796], [0.552, 0.544, 22.31], [8.464, 9.297, 21.207], [2.942, 5.755, 18.954], [5.724, 5.903, 18.65], [9.576, 0.546, 20.922], [3.968, 2.286, 17.349], [7.046, 7.545, 20.722], [2.697, 0.578, 17.295], [1.847, 9.297, 22.68], [10.108, 9.192, 15.176], [7.098, 5.8, 22.682], [2.435, 5.713, 16.088], [2.972, 7.738, 17.164], [7.02, 4.188, 18.564], [5.256, 0.815, 17.723], [2.332, 3.433, 16.798], [1.579, 7.433, 18.589], [1.58, 3.977, 18.641], [3.213, 5.801, 21.207], [5.799, 0.547, 22.31], [4.656, 9.298, 22.734], [7.094, 2.297, 22.679], [4.106, 9.44, 17.468], [9.594, 9.168, 17.247], [9.907, 5.795, 22.732], [1.796, 4.048, 20.724], [7.168, 8.609, 14.608], [8.463, 2.295, 21.208], [8.464, 5.796, 21.207], [4.654, 2.301, 22.735], [8.284, 9.277, 19.026], [5.675, 0.224, 15.238], [3.014, 2.413, 19.136], [9.574, 4.043, 20.923], [7.797, 2.225, 18.924], [3.214, 2.3, 21.207], [7.046, 0.547, 20.723], [0.368, 2.444, 18.822], [5.799, 4.049, 22.311], [2.962, 4.231, 14.889], [7.044, 4.049, 20.724], [8.218, 5.837, 19.067], [1.796, 0.55, 20.722], [9.575, 7.546, 20.92], [6.875, 7.529, 18.522], [8.269, 7.432, 17.006], [4.832, 5.229, 15.258], [6.955, 0.343, 18.632], [9.698, 3.26, 13.204], [4.325, 7.55, 20.92], [9.906, 9.295, 22.734], [1.27, 0.591, 18.684], [0.444, 9.159, 18.814], [4.292, 6.024, 17.156], [5.285, 3.758, 17.574], [7.377, 6.196, 9.467], [1.724, 7.498, 15.078], [5.691, 9.183, 18.819], [9.388, 2.265, 17.642], [9.985, 5.511, 14.867], [6.462, 3.962, 14.608], [0.363, 5.552, 18.335], [5.995, 6.959, 14.124], [7.457, 1.651, 12.81], [10.363, 0.527, 17.203], [8.316, 4.171, 17.013], [9.721, 5.558, 12.044], [1.446, 0.504, 15.774], [6.643, 9.398, 11.622]]}, "structure_after_r2SCAN": {"cell_angstrom": [10.5, 10.5, 28.0], "elements": "Si Si O O O O Si Si O Si Si Si O O Si O O O O O Si Si Si O Si Si O O Si Si O Si O O O O O Si Si O O O O O O O O O O O Si O Si O O O Si O O O Si O O O O O O O O Si Si O O O O O O O O Hf Hf O Hf Hf O O Hf O O Hf Hf O O O Hf O O O O O O O Hf O O Hf Hf Hf Hf O O Hf Hf O O O Hf Hf O O O O O O Hf O O Hf Hf O O O O Hf O O Hf O O O Hf O Hf O Li Eu O Li O Li O Eu Li O O O Li Li", "tags": "01010001011101111101010101100000111011110001101110110101101000011001101012222211222222211221121212121111111222211221222111212212121221111122111111111111111111", "positions_angstrom": [[0.085, 1.847, 6.336], [0.962, 8.031, 9.358], [5.733, 1.923, 8.999], [4.154, 4.315, 12.308], [9.48, 2.924, 5.705], [9.494, 8.159, 6.276], [8.336, 3.964, 6.332], [0.884, 9.852, 11.974], [6.788, 7.422, 6.046], [4.988, 1.076, 14.29], [6.794, 1.731, 10.221], [3.366, 9.244, 13.873], [6.843, 3.628, 5.757], [3.472, 6.63, 11.431], [4.986, 6.937, 10.919], [6.059, 2.06, 13.713], [6.037, 7.505, 11.963], [9.922, 9.495, 12.629], [8.656, 5.58, 6.228], [1.792, 2.798, 13.752], [0.212, 9.227, 6.627], [0.513, 1.999, 13.267], [4.4, 2.756, 8.604], [1.627, 4.792, 11.115], [8.275, 7.118, 6.708], [0.093, 5.197, 10.681], [1.114, 9.065, 10.611], [4.267, 8.167, 5.265], [3.259, 9.254, 6.015], [3.869, 7.798, 8.383], [1.657, 8.867, 5.904], [5.261, 3.991, 6.018], [0.167, 0.831, 14.405], [5.588, 5.474, 10.393], [1.956, 9.171, 13.01], [4.216, 2.88, 5.393], [4.042, 7.786, 13.906], [7.145, 9.731, 15.238], [5.082, 4.014, 10.976], [3.922, 3.401, 9.993], [1.594, 2.156, 5.787], [10.28, 0.24, 6.14], [2.362, 7.375, 8.811], [4.838, 7.964, 9.676], [4.096, 0.096, 13.321], [8.092, 7.309, 8.328], [6.748, 0.484, 11.185], [0.87, 1.01, 11.971], [8.351, 1.801, 9.674], [3.715, 9.208, 7.586], [9.255, 4.637, 13.509], [0.296, 7.136, 16.92], [5.203, 6.975, 5.944], [7.667, 4.869, 13.756], [8.313, 3.641, 7.912], [8.18, 0.101, 14.284], [9.703, 10.014, 14.154], [0.012, 2.103, 7.938], [0.165, 6.67, 9.906], [4.516, 6.73, 7.384], [3.172, 1.799, 6.064], [5.078, 5.465, 5.318], [3.427, 1.845, 7.675], [2.31, 5.481, 13.599], [9.984, 3.946, 9.811], [3.462, 0.288, 5.508], [4.916, 3.97, 7.63], [7.71, 9.881, 16.776], [6.411, 3.118, 11.094], [9.313, 2.744, 8.806], [2.804, 5.307, 12.084], [0.502, 9.185, 8.246], [3.998, 1.957, 15.265], [4.291, 3.624, 20.918], [1.814, 1.868, 22.676], [4.623, 5.373, 22.729], [9.873, 1.866, 22.73], [1.814, 5.371, 22.676], [2.95, 8.823, 19.134], [9.424, 5.434, 16.919], [3.18, 8.87, 21.202], [7.063, 8.872, 22.674], [5.768, 7.119, 22.304], [0.517, 3.616, 22.305], [4.291, 0.121, 20.919], [1.763, 7.121, 20.717], [0.516, 7.117, 22.304], [2.806, 9.313, 15.4], [5.372, 7.313, 16.838], [0.519, 0.116, 22.305], [8.431, 8.869, 21.202], [2.923, 5.359, 18.966], [5.72, 5.465, 18.592], [9.543, 0.118, 20.918], [3.947, 1.867, 17.353], [7.013, 7.117, 20.717], [2.657, 0.178, 17.365], [1.814, 8.868, 22.676], [10.112, 8.88, 15.212], [7.065, 5.372, 22.677], [2.408, 5.336, 16.116], [2.915, 7.37, 17.164], [7.023, 3.75, 18.56], [5.218, 0.38, 17.734], [2.351, 3.055, 16.818], [1.551, 7.027, 18.592], [1.579, 3.567, 18.646], [3.18, 5.373, 21.203], [5.766, 0.119, 22.305], [4.622, 8.869, 22.729], [7.061, 1.868, 22.674], [4.079, 9.041, 17.504], [9.56, 8.774, 17.278], [9.874, 5.367, 22.727], [1.763, 3.62, 20.719], [7.197, 8.258, 14.692], [8.43, 1.866, 21.204], [8.43, 5.368, 21.202], [4.62, 1.873, 22.731], [8.25, 8.868, 19.04], [5.683, -0.095, 15.236], [3.012, 2.029, 19.146], [9.541, 3.615, 20.919], [7.792, 1.8, 18.954], [3.18, 1.872, 21.202], [7.013, 0.119, 20.718], [0.361, 2.051, 18.818], [5.765, 3.621, 22.306], [2.973, 3.894, 14.918], [7.01, 3.621, 20.72], [8.197, 5.422, 19.076], [1.763, 0.122, 20.718], [9.541, 7.118, 20.915], [6.836, 7.114, 18.538], [8.23, 7.033, 17.042], [4.826, 4.844, 15.333], [6.912, -0.069, 18.64], [9.71, 3.015, 13.216], [4.292, 7.121, 20.916], [9.873, 8.867, 22.729], [1.218, 0.187, 18.706], [0.419, 8.752, 18.827], [4.249, 5.671, 17.161], [5.327, 3.242, 17.624], [7.325, 5.941, 9.196], [1.66, 7.17, 15.066], [5.672, 8.772, 18.846], [9.359, 1.857, 17.632], [9.983, 5.21, 14.913], [6.494, 3.612, 14.615], [0.363, 5.138, 18.35], [6.001, 6.629, 14.088], [7.425, 1.283, 12.796], [10.32, 0.128, 17.241], [8.318, 3.77, 17.02], [9.774, 5.379, 12.11], [1.429, 0.158, 15.814], [6.686, 9.168, 11.15]]}, "run_times": ["melt and quench of 2 cells with the learned potential PET-MAD, 64 runs (158 atoms): 2,385 to 8,023 s each on 4 vCPUs (AMD EPYC, Intel Xeon).", "r²SCAN relaxation in VASP, 128 runs (158 atoms): 841 to 3,343 s each on 16 vCPUs (AMD EPYC, Intel Xeon).", "HSE06 single point in VASP, 4 runs (158 atoms): 1,158 to 1,667 s each on 16 vCPUs (AMD EPYC, Intel Xeon)."]}